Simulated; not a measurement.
{"formula": "Ca2PdScO6", "space_group": "P2_1/c", "property": "band gap", "method": {"name": "HSE06, without phonons or spin–orbit coupling", "program": "dft", "known_error": "We have no test on such magnets, and in our tests on 44 magnetic insulators of 3d metals HSE06 missed the measured gap by 0.7 eV on average."}, "notes": ["The least direct gap is taken within one spin.", "HSE06's band edges were sought on its k-mesh, at points where the ground state's bands lie at or near their edges, and where its own levels pointed to a narrower gap. So a place that symmetry doesn't fix is usually taken from those bands, and is only rough.", "Coordinates of k are in the reciprocal axes of the conventional cell.", "The remaining notes are on the crystal's structure and ground state.", "Without a U, r²SCAN can turn an insulating oxide or halide with moments into a metal.", "r²SCAN can give a metal moments that are too large, or that the real one lacks, and can choose the wrong order."], "caution": "Some of these results are doubtful; see the notes after them.", "values": {"band_gap_eV": 0.21, "gap_type": "indirect", "valence_top_at": "near k = (0.45, 0, −0.33)", "conduction_bottom_at": "Γ", "least_direct_gap_eV": 0.36, "least_direct_gap_at": "Γ", "sizes_of_the_largest_moments_within_atomic_spheres_μB": {"Pd": 0.32, "O": 0.14}}, "structure": {"cell": {"a": 5.443, "b": 5.607, "c": 9.448, "beta": 124.8}, "sites": [["Ca", "4e", 0.2357, 0.0559, 0.75], ["Pd", "2a", 0, 0, 0], ["Sc", "2d", 0.5, 0, 0.5], ["O", "4e", 0.1408, 0.2094, 0.449], ["O", "4e", 0.2426, 0.6977, 0.45], ["O", "4e", 0.3394, 0.0299, 0.2431]], "relaxed_in": "r²SCAN", "starting_structure": "a calculated one from the Alexandria database"}, "ground_state": {"method": "r²SCAN", "program": "dft", "energy_above_hull_meV_per_atom": 58, "band_gap_eV": 0.0, "magnetic_order": "ferromagnetic"}, "notes_on_the_results": {"notes": ["Both edges belong to the minority spin.", "HSE06 can hold up moments and open a false gap in a compound of a 4d or 5d metal that is really a metal, as many ruthenates and molybdates are."]}, "run_times": {"this_property": ["HSE06 single point with band energies, 3 runs (20 atoms, 64 k-points, spin-polarised): from 1.9 min to 2.2 min (both of those: bands at 5 k-points) on 16 vCPUs (AMD EPYC), summing to 6.1 min.", "PBEsol+U single point (20 atoms, 12 k-points, spin-polarised): 10 s on 4 vCPUs (AMD EPYC).", "HSE06 single point (20 atoms, 64 k-points, spin-polarised): 98 s on 16 vCPUs (AMD EPYC).", "Together these used 2.1 vCPU-hours."]}}